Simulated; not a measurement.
{"material": "amorphous TiO₂", "defect": "interstitial Br", "method": "These results are calculated by density functional theory, in the hybrid HSE06 unless a key names another functional. The film is modelled by 6 periodic cells, with no surface, which were chosen from 8 for a low energy and a wide gap. First the learned potential PET-MAD-S 1.6 quenched them from the melt at about 50 K/ps, with springs to keep hot anions from pairing. r²SCAN then aged each by keeping whichever of over 100 local disturbances lowered it, and r²SCAN+rVV10 relaxed it to zero stress. Plain r²SCAN then relaxed its atoms once more. Each site is a random hollow of a cell. The film only relaxes about the defect, and isn't melted or annealed with it, so an impurity that was there during growth may be bonded otherwise. The search can move the defect by a bond or more, and to another place at each charge. Our plane-wave PAW DFT code relaxed each charge at fixed volume and spin, first in r²SCAN (500 eV) from distorted starts and from the neighbouring charges' structures, and then in HSE06 (450 eV) from the best of those, at Γ. Spin–orbit coupling and zero-point motion are left out. Charged cells have Kumagai and Oba's correction, and vertical levels that of Gake et al., both in our own code, with the film's dielectric constants from perturbation theory in r²SCAN, at Γ in one to three of its cells.", "known_error": "In our tests, mostly on vacancies, H and main-group guests in oxides and nitrides, a site's thermodynamic level in HSE06 moved by 0.05 eV in VASP at the same structures (root mean square), by 0.2 in a cell four times as large, and by 0.2 with 60% more starts, which moved a mean of six sites by 0.1. Most hardly moved, and a few by 1 eV or more. Those starts moved HSE06's vertical levels by 0.4 eV, and formation energies in both HSE06 and r²SCAN by 0.2, apart from two sites in Si₃N₄. Where we compared them, HSE06's gaps of such cells lay from about 1.5 eV under measured ones (SiO₂ and AlN) to about 1 over (Nb₂O₅), so whether a level near an edge is in a real film's gap isn't settled.", "check_against_measurements": "In HSE06, eleven vertical levels in amorphous oxides were 0.9 eV from measured absorption, photoemission and detrapping energies (root mean square), which misses our bar of 0.6, though an absorption also has the attraction that these leave out. The error in a change was 1.2 eV, against 2.1 for predicting none. HSE06's thermodynamic levels in two silicate glasses failed against redox potentials in melts: under 80% of pairs were in order, and changes were worse than predicting none. A melt compensates each charge and these cells don't, and the errors follow the defect's charge, by about 1 eV for each unit.", "definitions": "A level is the Fermi level at which two relaxed charges are equal in energy, whatever barrier lies between them. A vertical level keeps the atoms of its first charge, and has no attraction between electron and hole. Each method's edges are its own highest filled and lowest empty levels of the same cell with nothing added. They can be tail states, and they and the film's own traps can lie on the miscoordinated atoms that a fast quench leaves. U is the level at which a charge gains an electron less that at which it loses one. It is given only at sites where every carrier is on or beside the defect, so its mean needn't be the difference of the mean levels. A carrier counts as spread if under about half of it lies in a sphere of 15 atoms' volume. So small a cell can't hold a shallow, hydrogen-like state. A state with no unpaired electron is spin-restricted. Each method has its own state of each charge, which is the lowest that it found, except that one with a spread carrier has to be 0.7 eV lower to count, and one with a carrier trapped elsewhere 0.5 eV. Charges that weren't tried can be lower, as the film itself can trap further carriers. A bond is any contact within 0.45 Å of the covalent radii's sum that no third atom bridges at over 80°. Formation energies have the Fermi level at the method's own valence edge, and exchange atoms with solid Br₂. They leave out what the glass itself gained, where undoing the defect shows a gain. An atom's spin or share is that in its Voronoi cell.", "charges_tried": ["+1", "0", "−1"], "site": "6 of 6", "place_angstrom": [9.43, 3.84, 2.18], "the_host_cells_atoms_by_number_of_bonds_in_r2scan": {"O": {"2": 15, "3": 45, "4": 12}, "Ti": {"5": 8, "6": 23, "7": 5}}, "structure_before_relaxing_made_from_the_r2scan_host": {"lattice_angstrom": [[10.582, -0.169, -0.152], [-0.168, 10.951, 0.12], [-0.153, 0.122, 10.548]], "positions_angstrom": {"O1": [-0.01, 3.15, 8.22], "O2": [9.37, 5.27, 8.88], "O3": [4.66, -0.02, 1.69], "O4": [3.52, 3.83, 6.7], "O5": [1.16, 2.45, 2.52], "O6": [7.96, 3.39, 7.78], "O7": [9.93, 7.89, 6.51], "O8": [0.43, 7.26, 8.75], "O9": [1.83, 9.92, 9.15], "O10": [1.32, 9.81, 6.56], "O11": [4.61, 10.17, 10.16], "O12": [5.74, 5.97, 4.16], "O13": [5.62, 3.78, 8.56], "O14": [8.03, 3.57, 0.27], "O15": [0.67, 0.61, 4.63], "O16": [9.16, 1.46, 3.09], "O17": [7.42, 1.65, 5.21], "O18": [1.47, 5.74, 0.22], "O19": [4.72, 2.76, 0.78], "O20": [10.18, -0.33, 0.87], "O21": [1.76, 2.77, 5.14], "O22": [5.36, 8.09, 8.54], "O23": [0.26, 4.29, 3.61], "O24": [9.64, 9.71, 8.53], "O25": [5.68, 10.99, 4.35], "O26": [4.63, 3.5, 3.89], "O27": [6.1, 4.71, 1.46], "O28": [6.47, 1.17, 0.17], "O29": [2.71, 4.11, 1.88], "O30": [10.23, 8.82, 3.35], "O31": [8.55, 1.42, 9.38], "O32": [7.33, 10.29, 2.22], "O33": [3.77, 10.02, 7.43], "O34": [6.11, 7.77, 0.71], "O35": [7.59, 6.44, 2.45], "O36": [2.42, 8.8, 2.45], "O37": [0.41, 1.0, 9.59], "O38": [1.6, 11.02, 2.26], "O39": [7.51, 7.66, 5.13], "O40": [1.88, 4.78, 8.23], "O41": [8.64, 7.13, 0.03], "O42": [3.81, 5.35, 9.89], "O43": [2.73, 7.62, 7.74], "O44": [9.64, 6.5, 4.27], "O45": [8.19, 5.31, 6.35], "O46": [0.36, 5.3, 6.32], "O47": [4.0, 1.53, 8.75], "O48": [7.36, 9.68, 10.12], "O49": [9.75, 5.23, 1.09], "O50": [1.84, 1.57, 7.21], "O51": [6.51, 9.68, 6.74], "O52": [2.88, 5.04, 4.55], "O53": [3.11, 10.13, 4.9], "O54": [6.7, 5.86, 9.69], "O55": [5.56, 5.92, 6.8], "O56": [6.58, 1.99, 2.82], "O57": [8.51, 10.13, 4.84], "O58": [3.34, 1.38, 3.77], "O59": [4.65, 8.32, 5.73], "O60": [1.79, 7.45, 5.09], "O61": [7.66, 7.31, 7.89], "O62": [5.93, 3.48, 5.94], "O63": [0.57, 8.12, 0.8], "O64": [5.29, 8.68, 2.81], "O65": [2.96, 7.82, 10.3], "O66": [0.15, 3.09, 0.41], "O67": [2.66, 1.29, 0.13], "O68": [7.97, 4.11, 4.16], "O69": [9.87, 2.75, 5.64], "O70": [4.68, 1.25, 6.09], "O71": [1.31, 6.26, 2.64], "O72": [4.0, 6.35, 1.9], "Ti73": [6.78, 5.05, 8.0], "Ti74": [7.83, 5.43, 0.76], "Ti75": [2.17, 0.76, 5.47], "Ti76": [6.95, 7.91, 9.56], "Ti77": [10.16, 6.58, 10.28], "Ti78": [2.37, 7.3, 1.41], "Ti79": [5.65, 1.98, 4.56], "Ti80": [6.58, 2.72, 1.18], "Ti81": [0.74, 4.36, 1.75], "Ti82": [4.63, 4.91, 5.28], "Ti83": [11.09, 9.3, 1.92], "Ti84": [7.84, 5.87, 4.22], "Ti85": [0.95, 1.36, 0.87], "Ti86": [4.27, 4.63, 0.94], "Ti87": [-0.04, 2.32, 4.13], "Ti88": [3.79, 9.01, 8.99], "Ti89": [0.86, 6.01, 4.39], "Ti90": [5.02, 10.27, 5.98], "Ti91": [7.78, 0.33, 3.63], "Ti92": [4.69, 2.73, 7.41], "Ti93": [8.13, 3.26, 5.85], "Ti94": [9.2, 3.14, 9.23], "Ti95": [3.24, 10.59, 3.04], "Ti96": [9.7, 6.07, 7.18], "Ti97": [6.29, 7.83, 6.63], "Ti98": [2.78, 3.29, 3.62], "Ti99": [9.21, 8.47, 4.88], "Ti100": [4.68, 1.02, -0.04], "Ti101": [2.35, 6.23, 9.11], "Ti102": [1.21, 3.59, 6.98], "Ti103": [0.48, 9.05, 8.02], "Ti104": [9.09, -0.21, 9.76], "Ti105": [2.06, 0.79, 8.9], "Ti106": [2.75, 8.54, 6.1], "Ti107": [5.65, 6.99, 2.47], "Ti108": [5.99, 9.63, 1.24], "Br109": [9.43, 3.84, 2.18]}}, "gap_in_hse06_ev": 4.19, "gap_in_r2scan_ev": 2.93, "levels": [{"charges": "+1/0", "above_valence_edge_in_hse06_ev": 3.27, "below_conduction_edge_in_hse06_ev": 0.92, "above_valence_edge_in_r2scan_ev": 2.36}, {"charges": "0/−1", "above_valence_edge_in_hse06_ev": 1.73, "below_conduction_edge_in_hse06_ev": 2.46, "above_valence_edge_in_r2scan_ev": 1.01}, {"charges": "+1/−1", "above_valence_edge_in_hse06_ev": 2.5, "below_conduction_edge_in_hse06_ev": 1.69, "above_valence_edge_in_r2scan_ev": 1.69}], "vertical_levels": [{"from_charge": "0", "to_charge": "+1", "above_valence_edge_in_hse06_ev": 1.01, "below_conduction_edge_in_hse06_ev": 3.18}, {"from_charge": "0", "to_charge": "−1", "above_valence_edge_in_hse06_ev": 3.55, "below_conduction_edge_in_hse06_ev": 0.63}, {"from_charge": "−1", "to_charge": "0", "above_valence_edge_in_hse06_ev": 0.55, "below_conduction_edge_in_hse06_ev": 3.63}], "u_by_charge_in_hse06_ev": {"0": -1.54}, "states_in_hse06": [{"charge": "+1", "unpaired_electrons": 0, "carriers": "on or beside the defect", "lowest_of_the_charges_tried_at_fermi_levels": "below 2.50 eV", "formation_energy_in_r2scan_ev": 0.86, "correction_included_in_hse06_ev": 0.26, "bonds_of_the_added_Br": "O at 1.83, O at 2.20, Ti at 2.49 Å", "new_bonds_between_anions": ["O16–Br109 at 1.83 Å"], "unpaired_electrons_tried_in_either_method": [0, 2], "starts": {"HSE06": 1, "r²SCAN": 22}, "largest_force_ev_per_angstrom": 0.025, "relaxed_positions_of_atoms_that_moved_over_0.15_angstrom": {"O1": [0.0, 3.13, 8.06], "O16": [9.15, 1.26, 3.22], "O23": [0.43, 4.27, 3.63], "O56": [6.3, 1.96, 2.82], "O66": [0.37, 3.16, 0.25], "O69": [9.71, 2.7, 5.51], "Ti79": [5.49, 1.98, 4.51], "Ti87": [0.07, 2.34, 4.23], "Ti91": [7.61, 0.16, 3.79], "Ti94": [9.25, 3.15, 9.06], "Ti102": [1.35, 3.68, 7.02], "Br109": [8.85, 2.35, 1.77]}}, {"charge": "0", "unpaired_electrons": 1, "carriers": "on or beside the defect", "formation_energy_in_r2scan_ev": 3.22, "bonds_of_the_added_Br": "O at 2.24, Ti at 2.56, Ti at 2.87 Å", "atoms_with_most_spin": [{"atom": "O16", "spin": 0.44, "from_the_added_atom_angstrom": 2.2, "bonds": "Ti at 1.86, Ti at 1.88, Br at 2.24 Å"}, {"atom": "Br109", "spin": 0.42}], "unpaired_electrons_tried_in_either_method": [1], "starts": {"HSE06": 1, "r²SCAN": 20}, "largest_force_ev_per_angstrom": 0.028, "relaxed_positions_of_atoms_that_moved_over_0.15_angstrom": {"O1": [-0.02, 3.14, 8.06], "O14": [7.92, 3.69, -0.05], "O16": [9.3, 0.93, 3.4], "O23": [0.57, 4.25, 3.63], "O56": [6.3, 2.01, 2.78], "O57": [8.44, 9.94, 4.98], "O66": [0.38, 3.13, 0.25], "O68": [7.77, 4.16, 4.22], "O69": [9.72, 2.73, 5.45], "Ti79": [5.52, 1.97, 4.47], "Ti91": [7.69, 0.1, 3.85], "Ti99": [9.28, 8.33, 4.9], "Br109": [8.93, 2.69, 2.06]}}, {"charge": "−1", "unpaired_electrons": 0, "lowest_of_the_charges_tried_at_fermi_levels": "above 2.50 eV", "formation_energy_in_r2scan_ev": 4.23, "correction_included_in_hse06_ev": -0.2, "bonds_of_the_added_Br": "Ti at 2.82, Ti at 2.83, Ti at 2.83, Ti at 2.85, Ti at 2.85 Å", "other_minima": [{"uncorrected_energy_over_this_in_hse06_ev": 0.15, "unpaired_electrons": 0}], "unpaired_electrons_tried_in_either_method": [0, 2], "starts": {"HSE06": 2, "r²SCAN": 14}, "largest_force_ev_per_angstrom": 0.022, "relaxed_positions_of_atoms_that_moved_over_0.15_angstrom": {"O4": [2.98, 3.63, 7.45], "O5": [1.01, 2.38, 2.47], "O7": [10.03, 7.73, 6.49], "O8": [0.35, 7.42, 8.83], "O10": [1.31, 9.66, 6.48], "O12": [5.68, 6.39, 3.99], "O13": [5.6, 3.86, 8.43], "O14": [7.97, 3.58, 0.03], "O15": [0.85, 0.6, 4.6], "O16": [9.25, 1.11, 3.33], "O17": [7.29, 1.79, 5.22], "O19": [4.83, 2.76, 0.65], "O23": [0.89, 4.26, 3.7], "O24": [9.61, 9.86, 8.38], "O26": [4.77, 3.68, 3.55], "O28": [6.49, 1.0, 0.29], "O32": [7.29, 10.24, 2.42], "O34": [6.11, 8.03, 0.7], "O35": [7.47, 6.53, 2.32], "O38": [1.79, 10.93, 2.26], "O40": [1.23, 5.24, 8.14], "O42": [3.65, 5.19, 9.84], "O45": [8.54, 5.31, 6.56], "O46": [0.46, 5.19, 6.02], "O50": [1.75, 1.31, 7.2], "O52": [3.21, 4.99, 4.83], "O55": [5.82, 5.91, 6.72], "O57": [8.5, 10.04, 5.05], "O58": [3.51, 1.63, 3.92], "O61": [7.67, 7.52, 7.93], "O62": [5.31, 3.35, 5.9], "O64": [4.97, 8.87, 2.7], "O68": [7.1, 4.49, 4.75], "O70": [4.53, 1.17, 6.18], "Ti75": [2.35, 0.81, 5.47], "Ti79": [5.39, 2.01, 4.47], "Ti82": [5.02, 5.0, 5.01], "Ti84": [7.74, 6.04, 4.09], "Ti87": [0.08, 2.21, 4.15], "Ti91": [7.77, 0.31, 3.89], "Ti92": [4.5, 2.75, 7.51], "Ti95": [3.44, 10.18, 2.97], "Ti96": [10.07, 5.92, 7.3], "Ti98": [2.86, 3.48, 3.72], "Ti104": [9.21, -0.13, 9.72], "Ti107": [5.55, 7.22, 2.31], "Ti108": [6.12, 9.92, 1.18], "Br109": [8.78, 3.74, 2.77]}}]}